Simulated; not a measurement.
{"formula": "IrCuSn2", "space_group": "P-3m1", "property": "Bader charges", "method": {"name": "r²SCAN, with Bader's analysis of the density", "program": "our DFT code", "known_error": "In our tests on over 100 crystals, our DFT code's and VASP's mean charges of an element differed by 0.01 e in the median, and by about 0.3 e at most, in perchlorates, where our DFT code's match a calculation with all the electrons."}, "notes": ["A Bader charge is not an oxidation state: in a salt it's usually smaller, and in an alloy it also counts how the atoms share the space.", "Our own script averages the atoms' charges, and gives any maximum of the density on a bond between two like atoms of a non-metal or metalloid to those atoms.", "Electrons between the atoms, as in an electride, count as an atom's unless the density has a maximum there.", "The values leave out spin–orbit coupling."], "values": {"mean_charges_e": {"Ir": -1.15, "Cu": -0.1, "Sn": 0.63}, "mean_basin_volumes_Å3": {"Ir": 22.4, "Cu": 14.3, "Sn": 20.0}}, "structure": {"cell": {"a": 4.113, "c": 5.24}, "sites": [["Ir", "1a", 0, 0, 0], ["Cu", "1b", 0, 0, 0.5], ["Sn", "2d", "1/3", "2/3", 0.2411]], "relaxed_in": "r²SCAN", "starting_structure": "a calculated one from the Open Quantum Materials Database"}, "ground_state": {"method": "r²SCAN", "program": "our DFT code", "energy_above_hull_meV_per_atom": 74, "magnetic_order": "none"}, "run_times": {"this_property": ["Our DFT code, r²SCAN single point with Bader charges (4 atoms, 3,328 k-points): 27 s on 4 vCPUs (AMD EPYC)."]}}